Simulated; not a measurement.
{"formula": "KAgSe", "space_group": "P4/nmm", "property": "infrared spectrum", "method": {"name": "r²SCAN+rVV10, from the harmonic vibrations at Γ and the Born charges, with the response to a field in r²SCAN", "program": "dft", "known_error": "In our tests of r²SCAN on 200 measured infrared and Raman lines of 41 crystals, half of the frequencies were within 1.6% and nine in ten within 7%, soft ones worst, but no intensity was compared with a measurement."}, "notes": ["By symmetry, the optical modes are 2A1g + B1g + 3Eg, seen in Raman spectra alone; and 2A2u + 2Eu, seen in infrared spectra alone.", "Only a few kinds of bond are examined in naming a mode's motion, so it may also stretch others.", "The lines are at their harmonic, transverse frequencies. Stability away from Γ wasn't calculated. Intensities are areas, averaged over directions and for a mole of the formula as it's written. A relative one has the largest as 100, and is null where symmetry forbids the line. Brackets give the direction of the field that is absorbed. Only the main shares of the kinetic energy are given.", "The remaining notes are on the crystal's structure and ground state.", "A real form can lie above another if it is made at high pressure or temperature. DFT can also misrank two forms, as r²SCAN puts rutile above anatase, and hcp Co above bcc.", "r²SCAN+rVV10 puts Cu's and Ag's filled d levels too high, so such a compound's gap is typically 0.6 to 1.1 eV too narrow, and can close."], "caution": "The crystal's structure or ground state is in some doubt; see the notes after the results.", "structure": {"origin_choice": 2, "cell": {"a": 4.463, "c": 7.643}, "sites": [["K", "2c", 0.25, 0.25, 0.34], ["Ag", "2a", 0.75, 0.25, 0], ["Se", "2c", 0.25, 0.25, 0.7808]], "relaxed_in": "r²SCAN+rVV10", "starting_structure": "a measured one from the Crystallography Open Database"}, "values": {"infrared_active_lines": 4, "strongest_line_cm-1": 137, "its_intensity_km_per_mol": 167, "total_intensity_km_per_mol": 324, "highest_polar_longitudinal_frequency_cm-1": 172, "lines": [{"frequency_cm-1": 45, "symmetry": "Eg", "relative_intensity": null, "raman_active": true, "kinetic_energy": "Ag 72%, Se 26%"}, {"frequency_cm-1": 66, "symmetry": "Eu (⊥ c)", "relative_intensity": 38, "raman_active": false, "kinetic_energy": "Ag 52%, Se 31%, K 17%", "motion": "stretches Ag–Se"}, {"frequency_cm-1": 74, "symmetry": "B1g", "relative_intensity": null, "raman_active": true, "kinetic_energy": "Ag 100%"}, {"frequency_cm-1": 95, "symmetry": "Eg", "relative_intensity": null, "raman_active": true, "kinetic_energy": "K 48%, Se 32%, Ag 21%", "motion": "stretches Ag–Se"}, {"frequency_cm-1": 117, "symmetry": "A2u (∥ c)", "relative_intensity": 46, "raman_active": false, "kinetic_energy": "Se 65%, Ag 23%", "motion": "stretches Ag–Se"}, {"frequency_cm-1": 132, "symmetry": "A2u (∥ c)", "relative_intensity": 10, "raman_active": false, "kinetic_energy": "K 71%, Ag 29%"}, {"frequency_cm-1": 136, "symmetry": "A1g", "relative_intensity": null, "raman_active": true, "kinetic_energy": "K 89%"}, {"frequency_cm-1": 137, "symmetry": "Eu (⊥ c)", "relative_intensity": 100, "raman_active": false, "kinetic_energy": "K 66%, Se 34%"}, {"frequency_cm-1": 144, "symmetry": "A1g", "relative_intensity": null, "raman_active": true, "kinetic_energy": "Se 89%", "motion": "stretches Ag–Se"}, {"frequency_cm-1": 154, "symmetry": "Eg", "relative_intensity": null, "raman_active": true, "kinetic_energy": "K 50%, Se 42%"}]}, "ground_state": {"method": "r²SCAN+rVV10", "program": "dft", "energy_above_hull_meV_per_atom": 8, "magnetic_order": "none"}, "notes_on_the_results": {"notes": ["The Born charges, as means over directions and each element's atoms, are 1.11 for K, 1.16 for Ag and −2.27 for Se. A line's dipole needn't follow from the mean Born charges, since their principal values run from 0.69 to 1.39 for Ag.", "The remaining notes are on the crystal's structure and ground state.", "The crystal lies 8 meV per atom above another structure of this formula, one built by analogy with a form of KCuSe, in space group P6_3/mmc."]}, "run_times": {"this_property": ["r²SCAN+rVV10 finite-difference Γ-point phonons with their ground state (6 atoms, 150 k-points): 1.7 min on 4 vCPUs (Intel Xeon Platinum 8488C).", "r²SCAN DFPT permittivity and Born charges with their ground state (6 atoms, 150 k-points, 600-point k-mesh for the density and further k-points of its own for the field's response): 2.9 min on 4 vCPUs (Intel Xeon Platinum 8259CL).", "Together these used 18 vCPU-minutes."]}}